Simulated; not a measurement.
{"formula": "MgNiRh4In2", "space_group": "P4/mmm", "property": "relaxed structure and formation energy", "method": {"name": "r²SCAN", "program": "dft", "known_error": "On magnetic metals in our tests, it missed measured formation enthalpies by 0.08 eV per atom and volumes by 2% on average. Its competing phases and elements may have used any of our builds. Put on one zero, their energies agreed within 0.13 meV per atom in nine of ten, but about one magnetic run in fifty ended in another state."}, "notes": ["A learned potential took the relaxation's first steps, and DFT finished it. No distortion of lower symmetry was looked for, except any that an order of spins or orbitals brings, so the crystal may be unstable against one.", "The hull is built from a list of measured and predicted phases of these elements, in the same method. Most of those were relaxed by a learned potential and then loosely by DFT, which in a few left the potential's cell as it was.", "In our tests the cohesive energies of 22 transition metals missed by 0.4 eV per atom on average, and a compound carries its elements' errors in proportion.", "The states at the Fermi level are averaged over about 0.1 eV.", "A label such as In1 counts that element's sites, in the structure's order.", "The formation energy is relative to hcp Mg, ferromagnetic fcc Ni, fcc Rh and tetragonal In.", "Our list of phases has no other structure of this formula, so none was compared.", "r²SCAN can give a metal moments that are too large, or that the real one lacks, and can choose the wrong order."], "structure": {"cell": {"a": 4.398, "c": 6.224}, "sites": [["Mg", "1a", 0, 0, 0], ["Ni", "1d", 0.5, 0.5, 0.5], ["Rh", "4i", 0, 0.5, 0.2589], ["In", "1b", 0, 0, 0.5], ["In", "1c", 0.5, 0.5, 0]], "relaxed_in": "r²SCAN", "before_relaxation": {"source": "a calculated one from the Open Quantum Materials Database", "space_group": "P4/mmm", "cell": {"a": 4.447, "c": 6.26}, "sites": [["Mg", "1a", 0, 0, 0], ["Ni", "1d", 0.5, 0.5, 0.5], ["Rh", "4i", 0, 0.5, 0.258], ["In", "1b", 0, 0, 0.5], ["In", "1c", 0.5, 0.5, 0]]}}, "values": {"formation_energy_eV_per_atom": -0.4, "energy_above_hull_meV_per_atom": 52, "cohesive_energy_eV_per_atom": 4.52, "band_gap_eV": 0.0, "states_at_fermi_level_per_eV_per_atom": 0.3, "unenhanced_sommerfeld_coefficient_mJ_per_K2_per_mol_of_atoms": 0.7, "density_g_per_cm3": 9.99, "volume_Å3_per_atom": 15.05, "magnetic_order": "ferromagnetic", "kind_of_order_is_decided_in_this_method": true, "net_moment_μB_per_formula_unit": 2.3, "dimensions_of_bonding": 3, "is_polar": false, "nearest_neighbours_Å": {"Ni–Rh": 2.66, "Rh–In": 2.66, "Mg–Rh": 2.73}, "neighbours": {"Mg": "8 Rh at 2.73 Å and 6 In at 3.11 Å", "Ni": "8 Rh at 2.66 Å and 6 In at 3.11 Å", "Rh": "2 Ni at 2.66 Å, 4 In (2 at 2.66 and 2 at 2.73 Å), 2 Mg at 2.73 Å and 5 Rh (1 at 3.00 and 4 at 3.11 Å)", "In1": "8 Rh at 2.66 Å, 4 Ni at 3.11 Å and 2 Mg at 3.11 Å", "In2": "8 Rh at 2.73 Å, 4 Mg at 3.11 Å and 2 Ni at 3.11 Å"}, "lowest_mixture_of_other_formulas": [{"formula": "MgRh3In2", "space_group": "P-3m1", "share_of_atoms": 0.75, "formation_energy_eV_per_atom": -0.603, "structure_is_by_analogy": true}, {"formula": "Ni4Rh", "space_group": "I4/m", "share_of_atoms": 0.156, "formation_energy_eV_per_atom": -0.002, "structure_is_from": "Alexandria"}, {"formula": "Rh", "share_of_atoms": 0.094}], "energy_above_that_mixture_meV_per_atom": 52}, "notes_on_the_results": {"notes": ["Its electrons could fill whole bands, but these overlap the next by at least 1.72 eV."]}, "run_times": {"relaxation_and_ground_state": ["The learned potential PET-OMat, first guess at the structure, which DFT may not use (8 atoms): 9 s on 4 vCPUs (AMD EPYC).", "r²SCAN single point, 12 runs: from 9 s (8 atoms, 72 k-points, spin-polarised) to 39 s (16 atoms, 200 k-points, spin-polarised, light settings) on 4 vCPUs (AMD EPYC), summing to 3.8 min.", "r²SCAN single point, 5 runs (spin-polarised): from 17 s (16 atoms, 384 k-points) to 33 s (32 atoms, 196 k-points) on 16 vCPUs (AMD EPYC), summing to 2.0 min.", "r²SCAN relaxation, 2 runs (spin-polarised): 11 s (8 atoms, 294 k-points, 5 steps) and 50 s (32 atoms, 196 k-points, 4 steps) on 16 vCPUs (AMD EPYC).", "r²SCAN single point, 2 runs (spin-polarised): 95 s (16 atoms, 384 k-points) and 12 min (32 atoms, 196 k-points) on 16 vCPUs (AMD EPYC).", "r²SCAN relaxation (32 atoms, 196 k-points, spin-polarised, 4 steps): 11 min on 32 vCPUs (AMD EPYC).", "r²SCAN single point with band energies (8 atoms, 784 k-points, bands at 186 k-points, spin-polarised): 16 s on 16 vCPUs (AMD EPYC).", "Together these used 10 vCPU-hours."]}}